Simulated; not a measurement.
{"formula": "Ca8Ag2Al", "space_group": "C2/m", "property": "optical response and colour of a metal", "method": {"name": "r²SCAN", "program": "dft", "known_error": "In our tests on 21 metals, its reflectance near 633 nm missed the measured one by 4 percentage points in the median, but by 19 to 28 in copper, TiN and AuAl₂, and in an earlier test by 38 in VN."}, "notes": ["The spectrum is that of independent particles, without local fields or spin–orbit coupling. The free electrons' damping isn't calculated, but taken as 0.1 eV. The transitions between bands are smeared by 0.1 eV, and their lifetimes, which would smooth peaks and dips, are left out.", "A reflectance is a flat surface's at normal incidence, and the colour is that of its mirror reflection in daylight. They and ε are means over polarisations. The film is free-standing and has that mean ε, and the sunlight is AM1.5G. The sphere is far smaller than the wavelength, and a value for a range is a mean over photon energy.", "The lowest plasmon is taken as the first energy at which ε₁ rises through zero with an ε₂ under 2, or under 5 if that zero is sharp. The strongest peak of energy loss can lie far higher. Over 8 eV ε₁ often grazes zero, so the plasmon can be many eV wide, and another zero could have counted. Its energy hasn't been tested against measurement."], "values": {"unscreened_plasma_energy_of_free_electrons_eV": 2.46, "least_unscreened_plasma_energy_over_polarisations_eV": 2.22, "polarisation_of_plasmon_and_onset": "in the direction in which the crystal conducts best", "lowest_plasmon_eV": 9.87, "interband_onset_eV": null, "reflectance_percent": {"450 nm": 62, "550 nm": 69, "633 nm": 68, "650 nm": 68}, "permittivity_at_633_nm": {"ε1": -9.2, "ε2": 9.2}, "interband_ε2": {"0.5 eV": 87, "0.75 eV": 59, "1 eV": 36, "1.25 eV": 23, "1.5 eV": 15, "2 eV": 8.9, "3 eV": 2.9, "5 eV": 2.8}, "plasmonic_quality_−ε1/ε2_at_633_nm": 1.0, "colour_CIELAB": {"L*": 86, "a*": -3, "b*": 6, "C*": 6}, "sunlight_absorbed_by_an_opaque_piece_percent": 31, "daylight_through_a_10_nm_film_percent": 47, "width_of_hyperbolic_range_eV": 0.0, "absorption_of_a_small_sphere_in_water_um2_per_um3": {"400 to 700 nm": 52, "700 to 1350 nm": 5.2}, "mean_interband_ε2_from_800_to_2500_nm": 41}, "structure": {"cell": {"a": 9.384, "b": 13.933, "c": 5.759, "beta": 105.05}, "sites": [["Ca", "4g", 0, 0.2355, 0], ["Ca", "4i", 0.3694, 0, 0.1829], ["Ca", "8j", 0.1943, 0.1272, 0.5861], ["Ag", "4h", 0, 0.317, 0.5], ["Al", "2a", 0, 0, 0]], "relaxed_in": "r²SCAN", "starting_structure": "a calculated one from the Alexandria database"}, "ground_state": {"method": "r²SCAN", "program": "dft", "energy_above_hull_meV_per_atom": 72, "magnetic_order": "none"}, "notes_on_the_results": {"notes": ["The free electrons' plasma energy is 2.46 eV (2.6 along b, 2.6 along a and 2.2 perpendicular to the ab plane). The plasmon is given for light polarised in the direction in which the crystal conducts best. That polarisation's ε₁ first rises through zero at 4.29 eV, but with an ε₂ of 2.7 that is too damped to count as a plasmon. With such a loss a zero counts only if its width is under a fifth of its energy, and this one's width is 2.93 eV. The lowest zero that is sharp, or has little loss, is the plasmon at 9.87 eV.", "For light polarised in the direction in which the crystal conducts best, the ε₂ of the transitions between bands is already over 1 at 0.3 eV, the lowest energy that is looked at, so no onset is given. A clear window, in which it stays under 1 just above the plasmon, is looked for only where the plasmon lies under 5 eV.", "At 633 nm, depending on the polarisation, the reflectance runs from 65 to 72%, a contrast of 7 points.", "Between 0.5 and 5 eV, a small sphere of it in water absorbs with its most prominent peak at 3.05 eV, where its cross-section for each volume is 104 μm² per μm³ and ε is −2.9 + 2.4i for the polarisation that absorbs most. The sphere's plasmon needs ε₁ near −3.5 and a small ε₂.", "From 3.56 eV to 4.00 eV, ε₁ is negative for one polarisation and positive for another, and that is the widest of several such stretches. But to count as hyperbolic it has to be larger in size than ε₂ in both, and no such range is 0.05 eV wide. Within that stretch it comes nearest at 3.80 eV, where ε is −1.9 + 2.5i at 3° from c and 0.30 + 3.3i nearly perpendicular to the bc plane."]}, "run_times": {"this_property": ["r²SCAN single point with independent-particle optics (11 atoms, 200 k-points, 100-point k-mesh for the optics, 200 bands, k·p interpolation between the k-points): 61 s on 16 vCPUs (AMD EPYC)."]}}